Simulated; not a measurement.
{"formula": "LaNi2Al", "space_group": "P6_3/mmc", "property": "electric field gradients and quadrupole couplings", "method": {"name": "r²SCAN", "program": "our DFT code", "known_error": "In our tests on 74 crystals, 83 quadrupole couplings of various elements lay typically 10% from the measured ones, and within 25% four times in five, though small ones can be far off."}, "notes": ["The gradients are for atoms at rest. Vzz is the tensor's principal value of largest size. A coupling is the size of eQVzz/h, for the isotope's tabulated quadrupole moment Q (Stone, IAEA, INDC(NDS)-0833, 2021).", "The gradient at Ni is less sure than the known error says. In our repeats of gradients over 0.3 × 10²¹ V/m² that passed our other checks, our DFT code's and VASP's sizes differed by over a quarter at 17 of 48 sites of Ni and 12 of 44 of Ir, against 4% of all others."], "caution": "Some of these results are doubtful; see the notes after them.", "structure": {"cell": {"a": 4.201, "c": 9.67}, "sites": [["La", "2c", "1/3", "2/3", 0.25], ["Ni", "4f", "1/3", "2/3", 0.5413], ["Al", "2a", 0, 0, 0]], "relaxed_in": "r²SCAN", "starting_structure": "a calculated one from the Open Quantum Materials Database"}, "values": {"sites": {"La": {"Vzz_1e21_V_per_m2": -9.78, "asymmetry": 0.0, "isotope": "139La", "quadrupole_coupling_size_MHz": 48.7, "highest_NQR_line_MHz": 10.4}, "Ni": {"Vzz_1e21_V_per_m2": 5.92, "asymmetry": 0.0, "isotope": "61Ni", "quadrupole_coupling_size_MHz": 23.2, "highest_NQR_line_MHz": 11.6}, "Al": {"Vzz_1e21_V_per_m2": 3.94, "asymmetry": 0.0, "Vzz_axis": "along c", "isotope": "27Al", "quadrupole_coupling_size_MHz": 14.0, "highest_NQR_line_MHz": 4.19}}}, "ground_state": {"method": "r²SCAN", "program": "our DFT code", "energy_above_hull_meV_per_atom": 6, "magnetic_order": "none"}, "notes_on_the_results": {"notes": ["By Löwdin's projections, Al's p orbital along the axis of Vzz holds 0.74 electrons, and the two across it 0.90 each on average. These counts move charge from anions to cations, so they compare only between sites with like neighbours, and to about 0.03 electron. In our tests an imbalance of under 0.2 electron followed the gradient poorly.", "At La and Ni, a coarser mesh of k-points may change the gradient by up to a quarter, or by 0.04 × 10²¹ V/m² where it is small.", "The remaining notes are on the crystal's structure and ground state.", "The crystal lies 6 meV per atom above another structure of this formula, one from Alexandria in space group R-3m."]}, "run_times": {"this_property": ["Our DFT code, r²SCAN single point with electric field gradients (8 atoms, 3,267 k-points): 12 s on 16 vCPUs (AMD EPYC).", "Our DFT code, r²SCAN single point with electric field gradients (8 atoms, 1,575 k-points): 19 s on 4 vCPUs (AMD EPYC).", "Our DFT code, r²SCAN single point (8 atoms, 720 k-points): 16 s on 4 vCPUs (AMD EPYC).", "Together these used 5.5 vCPU-minutes."]}}